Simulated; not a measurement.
{"conductor": "RuAl (CsCl type)", "boundary": "Σ3 (111)[1-10] symmetric tilt boundary", "disorientation_deg": 60.0, "guest": "Zn in place of Al", "series": ["The resistance that guests add to the Σ3 (111)[1-10] symmetric tilt boundary of RuAl (CsCl type)", "The resistance that Zn adds to conductors' grain boundaries"], "method": "Landauer transmission at zero bias between two semi-infinite perfect crystals, from plane-wave PAW DFT in our DFT code, in r²SCAN, PBEsol and LAK (the meta-GGA of Lebeda, Aschebrock and Kümmel), all on one structure. The junction's potential comes from a slab of 55 atoms, with about 15 Å or more of each crystal, k-points that span 38 Å or more, a Gaussian smearing of 0.1 eV and no search for lower electronic states. Each crystal's potential comes from a bulk run of its own. The plane waves fade out smoothly around 450 eV in r²SCAN, 360 eV in PBEsol and 570 eV in LAK. The conductance per area, G, is averaged over the electrons' energies at 300 K, with the atoms at rest, and is summed over 1,749 inequivalent k-points in r²SCAN, which the program refined. With G₁ and G₂ the perfect crystals' ballistic conductances, the specific resistance is 1/G − (1/G₁ + 1/G₂)/2, a formula that takes the arriving electrons' directions to be randomised. 1 fΩ m² is 10⁻¹⁵ Ω m². Those sizes and methods are of the cell with 6.49 guests per nm². The clean boundary has the same cutoffs, in its own repeat.", "structure_found_by": "The clean boundary is flat, ordered and at 0 K. 1,140 trials on interatomic potentials, ranked by the learned potential PET-MAD, proposed its forms, at the crystal's own composition. r²SCAN relaxed the best in a periodic bicrystal, whose boundaries are about 12 Å apart, and this is the lowest that ended soundly, or the simplest that ties with it. It was then set between two perfect crystals at r²SCAN's lattice, which were held at the offset of that bicrystal's grains, and r²SCAN relaxed the 19 Å between them again, in a slab with about 7 Å or more of each. At 1.62 guests per nm², a learned potential proposed the guest's sites, r²SCAN relaxed 2 of them, and the lowest sound one was taken. Each denser cell starts from that site in a smaller repeat, with no new search, so it needn't be the lowest form at its coverage, and whether it would form wasn't calculated. Every cell was relaxed as a bicrystal with guests at one of its two boundaries, whose grains could part and slide, and then between perfect crystals as the clean one was. The guests are an ordered array, and not a random one. The dilute guest had no moment over 0.1 μB, so no cell has spin.", "tests": "On 15 ordered grain boundaries in 11 conductors, 25 Å of each crystal in the slab changed the resistance by at most 0.5%. Relaxing a region about 10 Å thicker around each of those boundaries changed its resistance by at most 2%. As a second code, SIESTA with TBtrans repeated 200 of our smaller ordered boundaries in PBEsol, on the same structures and by the same formula. Of those, 95 had a guest, and 183 were drawn at random. It gave no result on 2 more. Our DFT code's whole resistance differed from SIESTA's by a median 1.3%, and by at most 20%. In seven null tests, in which the guest was the host's own atom in a shaken supercell, the resistance came within 1.5% of the clean boundary's, and our margin for a real change is twice that. Without the refined run, what the guests add in the main method moved by a median 0.2% of the clean boundary's resistance, and by at most 3%, in 51 cells of 19 cases. A null test at copper's coherent twin was then 3.6% off, so without that run the margin is 7% at a boundary that reflects under a tenth.", "lab_check": "We found no usable measurement of what a known amount of an impurity adds to a boundary's resistance. On elemental metals' clean boundaries this method missed its lab check, as in earlier studies, since real polycrystals resisted up to several times as much.", "the_dilute_site": {"about": "In r²SCAN, PBEsol and RPBE, on r²SCAN's structures, scaled to each method's lattice, at a fixed length and at 0 K. A negative energy favours the boundary over the guest's lowest such site in the bulk. In 20 tests, twice the area moved such an energy by about 0.04 eV on average (3 to 6% of the mean size), and by 0.2 eV at most. The lab check above isn't of these energies.", "sort": "in place of Al", "distance_from_the_boundary's_plane_A": 0.0, "segregation_energy_eV": {"r²SCAN": -0.7, "PBEsol": -0.59, "RPBE": -0.64}}, "by_coverage": [{"guests_per_nm2": 1.62, "guests'_spacing_along_their_rows_and_between_those_A": [8.4, 7.3], "doubts": ["Some of these results are doubtful; see the notes after them."], "results": {"r²SCAN": {"specific_resistance_fOhm_m2": 1.46, "conductance_per_fOhm_m2": 0.4578, "perfect_crystal's_ballistic_conductance_per_fOhm_m2": 1.39, "percent_of_channels_reflected": 67.0, "program's_estimate_of_the_k_sum's_error_in_the_conductance_percent": 0.7}, "PBEsol": {"specific_resistance_fOhm_m2": 1.45, "conductance_per_fOhm_m2": 0.4613, "perfect_crystal's_ballistic_conductance_per_fOhm_m2": 1.39, "percent_of_channels_reflected": 66.7, "program's_estimate_of_the_k_sum's_error_in_the_conductance_percent": 0.8}, "LAK": {"specific_resistance_fOhm_m2": 1.48, "conductance_per_fOhm_m2": 0.4535, "perfect_crystal's_ballistic_conductance_per_fOhm_m2": 1.39, "percent_of_channels_reflected": 67.3, "program's_estimate_of_the_k_sum's_error_in_the_conductance_percent": 0.7}}, "clean_boundary's_specific_resistance_fOhm_m2": {"r²SCAN": 1.5, "PBEsol": 1.5, "LAK": 1.53}, "added_resistance_fOhm_m2": {"r²SCAN": -0.04, "PBEsol": -0.05, "LAK": -0.04}, "added_as_percent_of_the_clean": {"r²SCAN": -3, "PBEsol": -3, "LAK": -3}, "agreement": "The change is within our margin of 3% in some of the methods.", "in_r²SCAN": {"guest's_neighbours_within_1.25_times_its_shortest_bonds_A": {"Ru": [2.63, 2.63, 2.7, 2.7, 2.7, 2.7, 2.7, 2.7], "Al": [3.12, 3.12, 3.12, 3.12, 3.12, 3.12]}, "widening_over_the_clean_boundary_A": 0.0, "grains'_slide_from_the_start_A": 0.0, "largest_change_in_a_distance_under_3.5_A_from_the_start_A": 0.01, "guest's_Bader_charge_e": 0.35}, "notes_on_the_results": {"doubts": ["In r²SCAN and PBEsol and LAK this cell or the clean one lacks the second, refined self-consistent run, so their difference is less sure."]}}, {"guests_per_nm2": 3.24, "guests'_spacing_along_their_rows_and_between_those_A": [4.2, 7.3], "doubts": ["Some of these results are doubtful; see the notes after them."], "results": {"r²SCAN": {"specific_resistance_fOhm_m2": 1.42, "conductance_per_fOhm_m2": 0.4665, "perfect_crystal's_ballistic_conductance_per_fOhm_m2": 1.39, "percent_of_channels_reflected": 66.4, "program's_estimate_of_the_k_sum's_error_in_the_conductance_percent": 0.8}, "PBEsol": {"specific_resistance_fOhm_m2": 1.4, "conductance_per_fOhm_m2": 0.4711, "perfect_crystal's_ballistic_conductance_per_fOhm_m2": 1.39, "percent_of_channels_reflected": 66.0, "program's_estimate_of_the_k_sum's_error_in_the_conductance_percent": 0.8}, "LAK": {"specific_resistance_fOhm_m2": 1.44, "conductance_per_fOhm_m2": 0.4625, "perfect_crystal's_ballistic_conductance_per_fOhm_m2": 1.39, "percent_of_channels_reflected": 66.6, "program's_estimate_of_the_k_sum's_error_in_the_conductance_percent": 0.8}}, "clean_boundary's_specific_resistance_fOhm_m2": {"r²SCAN": 1.5, "PBEsol": 1.5, "LAK": 1.53}, "added_resistance_fOhm_m2": {"r²SCAN": -0.08, "PBEsol": -0.1, "LAK": -0.09}, "added_as_percent_of_the_clean": {"r²SCAN": -5, "PBEsol": -6, "LAK": -6}, "agreement": "All 3 methods with a value have it lower the resistance, by 5% to 6%.", "in_r²SCAN": {"guest's_neighbours_within_1.25_times_its_shortest_bonds_A": {"Ru": [2.63, 2.63, 2.69, 2.69, 2.69, 2.69, 2.7, 2.7], "Al": [3.1, 3.1, 3.12, 3.12, 3.12, 3.13]}, "widening_over_the_clean_boundary_A": 0.0, "grains'_slide_from_the_start_A": 0.0, "largest_change_in_a_distance_under_3.5_A_from_the_start_A": 0.04, "guest's_Bader_charge_e": 0.36}, "notes_on_the_results": {"doubts": ["In r²SCAN and PBEsol and LAK this cell or the clean one lacks the second, refined self-consistent run, so their difference is less sure."]}}, {"guests_per_nm2": 6.49, "guests'_spacing_along_their_rows_and_between_those_A": [4.2, 3.7], "doubts": ["Some of these results are doubtful; see the notes after them."], "results": {"r²SCAN": {"specific_resistance_fOhm_m2": 1.33, "conductance_per_fOhm_m2": 0.4883, "perfect_crystal's_ballistic_conductance_per_fOhm_m2": 1.39, "percent_of_channels_reflected": 64.8, "program's_estimate_of_the_k_sum's_error_in_the_conductance_percent": 0.7}, "PBEsol": {"specific_resistance_fOhm_m2": 1.29, "conductance_per_fOhm_m2": 0.4969, "perfect_crystal's_ballistic_conductance_per_fOhm_m2": 1.39, "percent_of_channels_reflected": 64.2, "program's_estimate_of_the_k_sum's_error_in_the_conductance_percent": 0.7}, "LAK": {"specific_resistance_fOhm_m2": 1.34, "conductance_per_fOhm_m2": 0.4837, "perfect_crystal's_ballistic_conductance_per_fOhm_m2": 1.38, "percent_of_channels_reflected": 65.1, "program's_estimate_of_the_k_sum's_error_in_the_conductance_percent": 0.7}}, "clean_boundary's_specific_resistance_fOhm_m2": {"r²SCAN": 1.5, "PBEsol": 1.5, "LAK": 1.53}, "added_resistance_fOhm_m2": {"r²SCAN": -0.18, "PBEsol": -0.21, "LAK": -0.18}, "added_as_percent_of_the_clean": {"r²SCAN": -12, "PBEsol": -14, "LAK": -12}, "agreement": "All 3 methods with a value have it lower the resistance, by 12% to 14%.", "in_r²SCAN": {"guest's_neighbours_within_1.25_times_its_shortest_bonds_A": {"Ru": [2.63, 2.63, 2.69, 2.69, 2.69, 2.69, 2.7, 2.7], "Al": [3.12, 3.12, 3.12, 3.12, 3.12, 3.12]}, "widening_over_the_clean_boundary_A": 0.0, "grains'_slide_from_the_start_A": 0.01, "largest_change_in_a_distance_under_3.5_A_from_the_start_A": 0.05, "guest's_Bader_charge_e": 0.36}, "notes_on_the_results": {"doubts": ["In r²SCAN and PBEsol and LAK this cell or the clean one lacks the second, refined self-consistent run, so their difference is less sure."]}}], "the_boundary": {"about": "In r²SCAN, for the clean boundary in the periodic bicrystal. A bond joins unlike atoms within 3.23 Å. An atom is disturbed if its neighbours lie, as a root mean square, over a tenth of the shortest bond from their places in either grain.", "lattice_constants_A": [2.983, 2.983, 2.983], "energy_J_m2": 1.557, "excess_volume_A3_per_A2": 0.43, "repeat's_area_A2": 15.4, "the_boundary's_plane_is": "a mirror", "disturbed_atoms_per_nm2": 32.4, "net_bonds_missing_per_nm2": 13.0, "shortest_distances_A": {"bicrystal": {"Al–Al": 2.92, "Al–Ru": 2.49, "Ru–Ru": 2.32}, "bulk": {"Al–Al": 2.98, "Al–Ru": 2.58, "Ru–Ru": 2.98}}}, "structure_at_6.49_guests_per_nm2": {"guest's_place_among_the_atoms_between_counted_from_0": 10, "repeat_in_the_plane_A": [[4.2186, 0.0, 0.0], [2.1093, 3.6535, 0.0]], "lower_crystal": {"fills_the_heights_below_A": 3.226, "vectors_A": [[-2.1093, 3.6535, 0.0], [-4.2186, 0.0, 0.0], [-2.1093, 1.2178, 1.7223]], "atoms_A": [["Ru", 2.108, 0.002, 6.24], ["Al", 2.108, 0.002, 8.823]]}, "atoms_between_A": [["Al", 2.109, 0.002, 3.644], ["Ru", 2.109, 2.438, 4.52], ["Al", 4.219, 1.22, 5.395], ["Ru", 2.109, 0.002, 6.216], ["Al", 2.11, 2.437, 7.14], ["Ru", 4.219, 1.219, 7.985], ["Al", 2.11, 0.001, 8.721], ["Ru", 2.11, 2.437, 9.851], ["Al", 4.219, 1.219, 10.536], ["Ru", 2.11, 0.002, 11.327], ["Zn", 2.109, 2.438, 12.48], ["Ru", 2.109, 0.002, 13.634], ["Al", 4.218, 1.22, 14.424], ["Ru", 2.109, 2.438, 15.109], ["Al", 2.108, 0.003, 16.24], ["Ru", 4.217, 1.221, 16.976], ["Al", 2.108, 2.439, 17.821], ["Ru", 2.108, 0.004, 18.745], ["Al", 4.217, 1.221, 19.566], ["Ru", 2.108, 2.439, 20.441], ["Al", 2.108, 0.004, 21.317]], "upper_crystal": {"fills_the_heights_above_A": 21.734, "vectors_A": [[2.1093, -3.6535, 0.0], [4.2186, 0.0, 0.0], [2.1093, -1.2178, 1.7223]], "atoms_A": [["Ru", 2.108, 0.004, 18.721], ["Al", 2.108, 0.004, 21.304]]}}, "run_times": ["r²SCAN relaxation between two leads, in our DFT code, 2 runs (37 atoms): 12 to 86 s each on 16 vCPUs (AMD EPYC, AMD EPYC 9755).", "r²SCAN relaxation of a bicrystal and its third vector, in our DFT code, 2 runs (112 atoms): 30 to 94 s each on 32 vCPUs (AMD EPYC 9755, Intel Xeon).", "r²SCAN relaxation between two leads, in our DFT code (148 atoms): 13 s on one H100.", "r²SCAN transmission in our DFT code, 2 runs (110 to 220 atoms): 83 to 251 s each on one H100.", "PBEsol transmission in our DFT code, 2 runs (110 to 220 atoms): 76 to 195 s each on one H100.", "LAK transmission in our DFT code, 2 runs (110 to 220 atoms): 97 to 323 s each on one H100.", "r²SCAN transmission in our DFT code, 2 runs (55 atoms): 186 to 1,176 s each on 16 vCPUs (Intel Xeon, Intel Xeon 6975P-C).", "PBEsol transmission in our DFT code, 2 runs (55 atoms): 139 to 1,064 s each on 16 vCPUs (AMD EPYC 9755, Intel Xeon 6975P-C).", "LAK transmission in our DFT code, 2 runs (55 atoms): 338 to 972 s each on 16 vCPUs (AMD EPYC, Intel Xeon).", "r²SCAN relaxation of a bicrystal and its third vector, in our DFT code, 4 runs (28 to 56 atoms): 13 to 233 s each on 16 vCPUs (Intel Xeon).", "r²SCAN relaxation between two leads, in our DFT code (74 atoms): 63 s on 32 vCPUs (AMD EPYC 9755)."]}